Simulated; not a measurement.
{"formula": "Ca2Mg", "space_group": "Cmcm", "property": "optical response and colour of a metal", "method": {"name": "r²SCAN", "program": "dft", "known_error": "In our tests on 21 metals, its reflectance near 633 nm missed the measured one by 4 percentage points in the median, but by 19 to 28 in copper, TiN and AuAl₂, and in an earlier test by 38 in VN."}, "notes": ["The spectrum is that of independent particles, without local fields or spin–orbit coupling. The free electrons' damping isn't calculated, but taken as 0.1 eV. The transitions between bands are smeared by 0.1 eV, and their lifetimes, which would smooth peaks and dips, are left out.", "A reflectance is a flat surface's at normal incidence, and the colour is that of its mirror reflection in daylight. They and ε are means over polarisations. The film is free-standing and has that mean ε, and the sunlight is AM1.5G. The sphere is far smaller than the wavelength, and a value for a range is a mean over photon energy.", "These are the figures of the magnetic order that is given, and can change much with that order. The plasma energy and colour can be far off if the moments are false.", "The lowest plasmon is taken as the first energy at which ε₁ rises through zero with an ε₂ under 2, or under 5 if that zero is sharp. The strongest peak of energy loss can lie far higher. Over 8 eV ε₁ often grazes zero, so the plasmon can be many eV wide, and another zero could have counted. Its energy hasn't been tested against measurement."], "caution": "The crystal's structure or ground state is in some doubt; see the notes after the results.", "structure": {"cell": {"a": 3.984, "b": 18.115, "c": 5.871}, "sites": [["Ca", "4c", 0, 0.083, 0.25], ["Ca", "4c", 0, 0.7763, 0.25], ["Mg", "4c", 0, 0.4303, 0.25]], "relaxed_in": "r²SCAN", "starting_structure": "a calculated one from the Materials Project"}, "values": {"unscreened_plasma_energy_of_free_electrons_eV": 3.9, "least_unscreened_plasma_energy_over_polarisations_eV": 3.77, "polarisation_of_plasmon_and_onset": "none, as they are those of the mean ε", "lowest_plasmon_eV": 9.22, "interband_onset_eV": null, "reflectance_percent": {"450 nm": 62, "550 nm": 65, "633 nm": 64, "650 nm": 64}, "permittivity_at_633_nm": {"ε1": -6.8, "ε2": 7.9}, "interband_ε2": {"0.5 eV": 65, "0.75 eV": 37, "1 eV": 21, "1.25 eV": 12, "1.5 eV": 8.4, "2 eV": 7.8, "3 eV": 3.3, "5 eV": 2.5}, "plasmonic_quality_−ε1/ε2_at_633_nm": 0.86, "colour_CIELAB": {"L*": 84, "a*": -1, "b*": 2, "C*": 2}, "sunlight_absorbed_by_an_opaque_piece_percent": 28, "daylight_through_a_10_nm_film_percent": 47, "width_of_hyperbolic_range_eV": 0.0, "absorption_of_a_small_sphere_in_water_um2_per_um3": {"400 to 700 nm": 47, "700 to 1350 nm": 6.3}, "mean_interband_ε2_from_800_to_2500_nm": 26}, "ground_state": {"method": "r²SCAN", "program": "dft", "energy_above_hull_meV_per_atom": 43, "magnetic_order": "ferromagnetic", "kind_of_order_is_decided_in_this_method": false}, "notes_on_the_results": {"notes": ["The free electrons' plasma energy is 3.90 eV (4.0 along a, 3.8 along b and 4.0 along c). With the transitions between bands, the lowest plasmon lies at 9.22 eV, where the mean ε₁ rises through zero and ε₂, with the free electrons' part, is 0.16.", "Up to 8 eV, the mean ε₂ of the transitions between bands has a local peak of 2.8 at 5.4 eV. It is already over 1 at 0.3 eV, the lowest energy that is looked at, so no onset is given. A clear window, in which it stays under 1 just above the plasmon, is looked for only where the plasmon lies under 5 eV.", "At 633 nm, by axis, ε is −7.6 + 6.5i along a, −8.2 + 5.6i along b and −4.5 + 12i along c. Depending on the polarisation, it reflects 67% along a, 71% along b and 54% along c, a contrast of 17 points.", "Between 0.5 and 5 eV, a small sphere of it in water absorbs with its most prominent peak at 3.33 eV, where its cross-section for each volume is 127 μm² per μm³ and ε is −3.3 + 2.4i for the polarisation that absorbs most. The sphere's plasmon needs ε₁ near −3.5 and a small ε₂.", "The remaining notes are on the crystal's structure and ground state.", "Another structure of this formula, one from the Materials Project in space group I4/mmm, lies 25 meV per atom below the crystal.", "The magnetic order is undecided, since a rougher run with opposed spins, which are slight within the atomic spheres, ended near or below parallel spins and wasn't followed up. DFT often gives a metal weak moments that the real one lacks, so this one's may not be real."]}, "run_times": {"this_property": ["r²SCAN single point with independent-particle optics (6 atoms, 450 k-points, 225-point k-mesh for the optics, 109 bands, k·p interpolation between the k-points, spin-polarised): 25 s on 16 vCPUs (AMD EPYC)."]}}